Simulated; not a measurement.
{"formula": "Ba3Al2(HPO3)6", "space_group": "R-3", "property": "band gap", "method": {"name": "HSE06, without phonons or spin–orbit coupling, but for the values that name the coupling", "program": "dft"}, "notes": ["Coordinates of k are in the reciprocal axes of the conventional cell."], "values": {"band_gap_eV": 7.11, "gap_type": "indirect", "valence_top_at": "zone-boundary point k = (0, 1, 0.5)", "conduction_bottom_at": "Γ", "least_direct_gap_eV": 7.26, "least_direct_gap_at": "Γ", "band_gap_with_spin_orbit_eV": 7.11}, "structure": {"cell": {"a": 15.614, "c": 12.468}, "sites": [["Ba", "18f", 0.0088, 0.2604, 0.9173], ["Al", "3a", 0, 0, 0], ["Al", "9e", 0.5, 0, 0], ["H", "18f", 0.0259, 0.8832, 0.5606], ["H", "18f", 0.0347, 0.9296, 0.7521], ["P", "18f", 0.0203, 0.1511, 0.1799], ["P", "18f", 0.05, 0.808, 0.5519], ["O", "18f", 0.0276, 0.5263, 0.2854], ["O", "18f", 0.0406, 0.2877, 0.4053], ["O", "18f", 0.0468, 0.8112, 0.8584], ["O", "18f", 0.058, 0.1152, 0.0853], ["O", "18f", 0.0614, 0.7942, 0.4322], ["O", "18f", 0.1109, 0.5568, 0.91]], "relaxed_in": "r²SCAN", "starting_structure": "a measured one from the Crystallography Open Database"}, "ground_state": {"method": "r²SCAN", "program": "dft", "energy_above_hull_meV_per_atom": 0, "band_gap_eV": 6.11, "magnetic_order": "none"}, "notes_on_the_results": {"notes": ["Spin–orbit coupling doesn't change the gap in r²SCAN on this structure, and so is taken not to change HSE06's."], "on_the_method": {"known_error": "In our tests on 19 crystals other than halides to which it gave over 6 eV, HSE06 missed the measured gap, mostly an edge of absorption, by 0.65 eV on average, and was usually too narrow."}}, "run_times": {"this_property": ["HSE06 single point (70 atoms, 2×2×2 k-mesh): 19 s on 32 vCPUs (Intel Xeon).", "r²SCAN+SOC single point with band energies (70 atoms, 3×3×3 k-mesh, with a search for the band edges over many further k-points): 56 s on 16 vCPUs (AMD EPYC).", "Together these used 25 vCPU-minutes.", "Of these, the runs added for a study of the band edges with spin–orbit coupling (methods run: r²SCAN+SOC) used 15 vCPU-minutes.", "A calculation may also rest on runs that weren't added for it."]}}